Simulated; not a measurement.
{"material": "amorphous Ge₃₈As₃₁Te₃₁", "nominal_atomic_percent": {"As": 31.0, "Ge": 38.0, "Te": 31.0}, "how_its_cells_were_made": "A learned potential (a NEP) cooled 6 melts of about 100 atoms (starting temperature 1200 K) at 0.7 K/ps, under 0.3 GPa, and another, PET-MAD, annealed them. VASP, in r²SCAN+rVV10 without spin, then relaxed each glass's atoms and volume at 0 K. The melts were cooled under a load, which was chosen to bring six trial glasses near their measured densities. So fast a quench leaves more disorder than a real glass has, and the composition may really crystallise or unmix.", "cell": "Number 3 of 6. One cell's values scatter about the glass's.", "atoms_in_the_cell": {"As": 30, "Ge": 37, "Te": 30}, "structure": {"method": "A learned potential's quench, last relaxed in r²SCAN+rVV10 by our DFT code.", "cubic_cell_side_angstrom": 14.079, "positions_angstrom": {"As": [[3.38, 12.95, 3.14], [5.89, 5.05, 7.28], [0.24, 0.35, 1.44], [7.09, 1.74, 10.37], [13.12, 11.33, 3.54], [5.72, 3.59, 1.31], [1.77, 6.28, 11.07], [0.88, 1.66, 10.77], [8.61, 9.71, 12.61], [14.05, 13.77, 12.03], [0.03, 1.28, 3.72], [12.13, 5.86, 7.88], [1.56, 12.24, 1.65], [11.56, 13.85, 6.76], [12.32, 12.88, 10.53], [12.6, 10.73, 13.52], [10.63, 8.85, 1.87], [11.91, 7.94, 5.33], [0.09, 5.28, 3.94], [11.45, 11.19, 1.66], [1.78, 6.35, 8.65], [5.32, 0.03, 9.81], [7.62, 0.93, 12.61], [3.65, 0.71, 13.36], [5.17, 0.99, 7.53], [6.55, 0.09, 4.09], [10.37, 13.43, 11.9], [13.96, 7.74, 3.92], [13.18, 4.41, 9.51], [5.82, 4.84, 13.27]], "Ge": [[5.79, 5.25, 4.77], [5.86, 1.43, 0.18], [2.08, 4.18, 7.54], [8.85, 13.35, 4.65], [1.88, 1.89, 0.51], [10.81, 9.0, 13.48], [4.34, 3.28, 8.07], [9.75, 6.12, 6.38], [3.3, 3.59, 1.66], [11.47, 10.3, 5.05], [11.56, 6.69, 12.76], [2.14, 5.09, 5.27], [6.39, 8.56, 6.92], [1.47, 9.6, 6.52], [2.99, 12.4, 13.62], [3.12, 10.93, 4.79], [4.84, 6.89, 0.18], [10.9, 10.35, 9.28], [12.84, 4.56, 5.91], [9.13, 0.11, 7.0], [1.93, 8.88, 11.14], [2.24, 0.53, 4.51], [12.96, 0.62, 8.84], [9.12, 2.46, 6.13], [4.2, 7.27, 8.05], [4.12, 8.59, 12.51], [13.7, 7.75, 7.4], [8.21, 5.22, 14.08], [5.58, 10.4, 2.18], [11.79, 11.45, 7.18], [9.43, 11.38, 11.05], [3.38, 1.32, 10.93], [13.33, 6.38, 11.05], [12.77, 7.67, 1.77], [8.29, 7.99, 10.89], [12.42, 13.64, 4.33], [9.14, 0.3, 9.75]], "Te": [[1.85, 12.14, 11.27], [0.23, 11.76, 7.58], [8.26, 4.19, 7.98], [7.79, 12.03, 9.13], [7.38, 2.63, 4.17], [4.21, 3.79, 10.63], [3.05, 9.56, 2.47], [9.04, 8.56, 8.37], [5.78, 10.81, 5.45], [11.17, 2.59, 9.52], [5.21, 10.92, 13.37], [12.02, 5.33, 0.87], [2.78, 14.0, 7.06], [0.16, 2.54, 6.83], [6.69, 7.98, 1.58], [0.62, 3.29, 12.81], [7.69, 7.24, 4.92], [13.08, 8.84, 9.9], [3.52, 2.99, 4.26], [10.46, 0.4, 2.87], [0.24, 8.78, 13.98], [9.21, 2.69, 13.69], [5.75, 7.44, 10.7], [9.38, 5.65, 11.58], [10.65, 4.03, 4.57], [2.61, 6.07, 1.45], [8.96, 10.72, 4.38], [3.16, 9.74, 8.65], [3.63, 7.21, 5.25], [7.0, 13.64, 1.58]]}}, "density": {"method": "The volume that VASP's r²SCAN+rVV10 gave after the learned potential's quench.", "known_error": "It was about 4% under the measured density in 32 chalcogenide glasses and films.", "g_per_cm3": 5.21}, "thermal_conductivity": {"method": "Calculated by the harmonic theory of Allen and Feldman, in r²SCAN+rVV10 without spin, by our plane-wave PAW DFT code. That relaxed the cell's atoms again at its volume, to 0.003 eV/Å, and found its force constants by perturbation theory, at 300 eV and Γ. They were interpolated to 4×4×4 wavevectors. The long-ranged forces of the Born charges are left out in this cell, where the filled and empty levels at that k-point, which may be a defect's, lie within 0.5 eV, and the levels there are smeared by 0.05 eV. A mode's diffusivity sums its couplings to the others by the heat flux, and we gave that sum's delta function a Gaussian's standard deviation of 0.4 meV, which is four spacings of the lower half of the modes. The modes have Bose–Einstein statistics, and the structure is frozen at every temperature. Anharmonicity, the long free paths of sound waves, any electrons' heat and a film's interfaces are left out.", "known_error": "It usually reads low, and it failed its check on changes. For about 35 chalcogenide glasses and films at room temperature, it gave a median of about 0.75 of the measured value, and 0.6 to 1.15 for eight in ten. Most bulk selenides read about 0.7, as did Ge₂Sb₂Te₅, the best-measured film, while one laboratory's films and two Te-rich glasses mostly read high. It followed the changes among bulk Ge–Ga–Se glasses, but among like tellurides it did worse than assuming none. Other temperatures are unchecked, and many such glasses soften or crystallise below 600 K.", "at_300_k_w_per_m_k": 0.173, "along_x_y_and_z_at_300_k_w_per_m_k": [0.167, 0.187, 0.163], "by_temperature_w_per_m_k": {"100 K": 0.157, "150 K": 0.166, "200 K": 0.17, "250 K": 0.172, "300 K": 0.173, "400 K": 0.174, "500 K": 0.174, "600 K": 0.174}}, "run_times": ["r²SCAN+rVV10 relaxation, perturbation theory and Allen–Feldman sums in our DFT code (97 atoms): 782 s on 16 vCPUs (AMD EPYC)."]}